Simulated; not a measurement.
{"material": "amorphous SiO₂/largely crystalline HfO₂ with an oxide layer of 50% Ca and 50% Mg", "family": "dipole layers between amorphous silica and largely crystalline hafnia", "design": {"dopant": "Mg", "codopant": "Ca", "share": 50}, "added_cations_1e14_per_cm2": {"Ca": 3.63, "Mg": 3.63}, "method": "Learned potentials made this structure. NEP89 quenched the two films, and PET-MAD relaxed them, and then, with every mass set to 25 u, melted the middle of the stack at 5000 K, held it at 3200 K for 4.5 ps, cooled it to 1400 K in 9 ps and then to 100 K, and relaxed it. r²SCAN at 500 eV (PAW, Γ point, dipole correction) then relaxed it for up to 12 steps, towards 0.12 eV/Å. Atoms tagged 0 stayed where the potentials put them, and those tagged 2 moved as one body. The undoped stacks' and crystalline oxides' values were calculated beforehand in the DFT code, with the same PAW files. A threshold shift is the vacuum step of a blank, which is the same stack with a layer of HfO₂, less this stack's.", "check_against_measurements": "This method missed its check: for six elements, differences between mean shifts were 0.32 V off, where 0.25 was allowed and predicting no change gives 0.44. That supports a large change's direction, and not its size. The other quantities are unchecked. No measured shift was compared for Ca.", "limits": "There is no silicon channel, gate metal or fixed charge, and the layer was put at the interface by hand. The potentials have no explicit long-range electrostatics. PET-MAD's energies favour large dipoles more than r²SCAN's do, so it probably exaggerates differences between layers. The slab's free faces can set its gap. The melt's height is fixed by an assumed volume for each oxide, which the added thickness mostly repeats.", "note": "This is one small glass. Its step scatters from glass to glass by 0.6 to 1.2 V, depending on the layer, so only the mean of many is a prediction. A state's shares are as the DFT code divides it among the atoms, and another division would give other shares.", "zero_of_the_shifts": "The blank only adds HfO₂ to HfO₂, which should shift nothing, yet its vacuum step lies 0.26 ± 0.05 V from that of the stack with no layer, for an unknown cause. So the zero of these shifts is unsure by about that much, and those from the blank were mostly more negative than the measured ones.", "threshold_shift_of_all_cells_V": {"mean": -0.598, "standard_error": 0.076, "cells": 128, "mean_from_the_stack_with_no_layer": -0.333}, "r2SCAN": {"vacuum_step_hafnia_less_silica_eV": -0.887, "slab_gap_eV": 4.239, "highest_filled_state_shares": {"Si": 0.01, "O": 0.94, "Hf": 0.04, "Ca": 0.0, "Mg": 0.01}, "lowest_empty_state_shares": {"Si": 0.0, "O": 0.41, "Hf": 0.59, "Ca": 0.0, "Mg": 0.0}, "threshold_shift_V": -0.718, "largest_force_left_eV_per_angstrom": 0.11, "dopants": {"Ca": {"effective_coordination_number": 4.99, "oxygen_bond_angstrom": 2.324, "share_of_its_oxygens_on_Si": 0.68, "share_of_its_oxygens_on_Hf": 0.45}, "Mg": {"effective_coordination_number": 4.42, "oxygen_bond_angstrom": 2.023, "share_of_its_oxygens_on_Si": 0.41, "share_of_its_oxygens_on_Hf": 0.59}}, "Si_O_Si_bridges": 41, "oxygens_on_one_Si": 14, "O_O_bonds": 0}, "structure_from_the_learned_potentials": {"cell_angstrom": [10.5, 10.5, 29.0], "elements": "Si Si O O Si O O Si O Si Si Si O O O O Si Si O O O O Si O O O O O Si O Si O O O O O Si O Si O Si O O O O O O O O O Si O Si Si Si Si O Si O O O O O Si Si O O O O O O Si O Hf O Hf O O O O O O O O O Hf O Hf Hf O O O O O O Hf Hf O Hf Hf O O O O O O Hf Hf O Hf Hf Hf O O Hf O Hf O O Hf O Hf O O Hf Hf O Hf O O O O O O Hf O O O O Hf O Hf O O O O Ca Ca O O Ca Ca Mg O Mg Mg Mg O O O", "tags": "0110000100011010001011010101101001010110101110000001011100011110110101012221211111212112122112121111211222211121222122222222121122211122112211111111111111111111", "positions_angstrom": [[4.136, 7.156, 6.663], [6.829, 0.033, 13.763], [7.806, 3.177, 11.573], [8.192, 3.64, 8.981], [0.783, 10.255, 6.315], [3.46, 0.611, 9.347], [5.888, 6.121, 8.882], [6.496, 4.488, 14.876], [10.328, 5.417, 8.26], [1.398, 2.364, 6.809], [1.23, 7.497, 6.234], [2.685, 7.136, 14.235], [7.155, 7.016, 11.219], [1.045, 3.868, 6.385], [2.765, 2.59, 10.634], [9.166, 0.664, 9.18], [3.33, 0.616, 7.74], [4.938, 7.411, 9.278], [5.474, 9.723, 14.03], [4.761, 0.127, 7.2], [10.218, 0.262, 16.206], [2.66, 5.732, 15.034], [5.347, 4.935, 7.86], [2.851, 10.496, 11.898], [4.253, 4.158, 8.769], [8.818, 7.976, 14.99], [7.31, 9.97, 7.416], [1.472, 6.7, 10.2], [8.696, 6.821, 11.071], [4.71, 5.647, 6.544], [8.804, 3.774, 10.476], [0.608, 2.029, 8.19], [0.932, 1.259, 5.68], [0.996, 0.606, 10.359], [3.703, 7.352, 8.222], [6.05, 3.829, 13.435], [5.804, 9.42, 7.484], [5.276, 3.063, 11.046], [2.644, 5.204, 16.557], [8.168, 1.87, 7.035], [10.451, 1.557, 9.577], [9.794, 10.191, 6.911], [7.715, 9.346, 12.979], [6.513, 1.311, 12.793], [3.359, 4.958, 11.137], [0.265, 6.257, 5.791], [1.03, 7.616, 7.864], [5.348, 8.243, 6.416], [2.071, 10.156, 7.333], [5.714, 8.797, 8.988], [7.937, 3.423, 7.408], [10.121, 2.827, 10.5], [8.584, 0.428, 7.658], [2.615, 0.958, 10.683], [3.947, 3.667, 10.337], [2.806, 6.452, 11.121], [6.418, 3.913, 7.231], [10.377, 4.962, 6.698], [2.784, 7.264, 5.806], [4.136, 7.36, 10.721], [2.322, 6.968, 12.605], [9.21, 5.268, 10.912], [10.31, 9.666, 13.435], [0.256, 6.779, 9.029], [6.383, 2.824, 12.224], [9.503, 7.482, 12.369], [2.973, 2.084, 7.11], [9.527, 7.514, 9.772], [0.846, 8.879, 5.464], [1.635, 5.908, 17.647], [8.918, 4.305, 6.453], [9.1, 8.611, 13.505], [3.503, 0.403, 23.472], [10.122, 7.4, 22.008], [5.989, 2.151, 21.708], [8.444, 5.677, 19.352], [5.986, 5.65, 21.716], [1.995, 7.34, 19.691], [7.322, 0.495, 19.604], [5.469, 3.803, 15.96], [6.775, 5.813, 17.691], [4.212, 8.662, 17.512], [0.737, 9.149, 21.716], [9.432, 6.117, 17.613], [0.735, 5.652, 21.722], [0.438, 7.454, 18.263], [2.04, 3.747, 16.459], [2.21, 2.152, 23.1], [5.849, 0.614, 18.104], [8.751, 3.9, 23.477], [8.712, 2.156, 21.513], [7.303, 3.982, 19.456], [9.808, 0.382, 19.83], [3.465, 2.158, 21.516], [6.894, 9.202, 17.744], [10.122, 3.901, 22.005], [3.036, 1.95, 19.444], [4.698, 4.237, 19.822], [4.029, 9.469, 15.465], [8.489, 2.288, 19.393], [5.987, 9.15, 21.713], [9.529, 9.004, 17.926], [9.808, 4.036, 19.812], [3.463, 9.149, 21.52], [3.5, 3.9, 23.475], [8.709, 5.65, 21.52], [2.208, 5.65, 23.105], [3.082, 9.059, 19.339], [6.538, 6.106, 14.775], [8.304, 9.231, 19.487], [2.208, 9.149, 23.104], [0.472, 0.354, 18.105], [8.751, 0.403, 23.467], [8.75, 7.401, 23.478], [7.458, 9.149, 23.101], [9.822, 7.348, 19.919], [10.126, 0.401, 22.0], [6.31, 3.899, 23.526], [3.46, 5.65, 21.518], [7.459, 2.152, 23.097], [3.5, 7.4, 23.473], [4.875, 0.401, 22.002], [6.312, 0.403, 23.526], [1.06, 3.899, 23.532], [3.082, 5.544, 19.47], [7.457, 5.649, 23.103], [9.819, 2.24, 17.911], [5.779, 3.95, 18.036], [1.062, 0.402, 23.526], [1.06, 7.403, 23.536], [6.309, 7.401, 23.529], [1.912, 1.686, 17.8], [4.562, 0.225, 19.69], [2.005, 0.225, 19.802], [4.872, 3.9, 22.001], [8.712, 9.147, 21.518], [4.528, 2.288, 18.119], [1.59, 9.107, 17.855], [0.738, 2.152, 21.713], [4.872, 7.398, 22.002], [2.687, 0.298, 15.096], [5.8, 7.498, 18.202], [7.269, 7.451, 19.64], [2.112, 3.806, 19.512], [5.065, 0.441, 16.325], [7.672, 0.397, 15.08], [8.753, 2.151, 15.908], [3.543, 2.156, 15.972], [7.092, 2.212, 17.723], [1.793, 8.226, 14.968], [6.0, 7.561, 13.058], [1.104, 9.095, 11.736], [8.249, 6.148, 15.916], [8.044, 4.185, 15.346], [8.593, 9.534, 16.227], [0.769, 3.583, 18.081], [0.964, 9.983, 14.958], [4.569, 7.356, 19.784], [4.017, 5.411, 17.539], [4.179, 7.675, 14.352]]}, "structure_after_r2SCAN": {"cell_angstrom": [10.5, 10.5, 29.0], "elements": "Si Si O O Si O O Si O Si Si Si O O O O Si Si O O O O Si O O O O O Si O Si O O O O O Si O Si O Si O O O O O O O O O Si O Si Si Si Si O Si O O O O O Si Si O O O O O O Si O Hf O Hf O O O O O O O O O Hf O Hf Hf O O O O O O Hf Hf O Hf Hf O O O O O O Hf Hf O Hf Hf Hf O O Hf O Hf O O Hf O Hf O O Hf Hf O Hf O O O O O O Hf O O O O Hf O Hf O O O O Ca Ca O O Ca Ca Mg O Mg Mg Mg O O O", "tags": "0110000100011010001011010101101001010110101110000001011100011110110101012221211111212112122112121111211222211121222122222222121122211122112211111111111111111111", "positions_angstrom": [[4.136, 7.156, 6.663], [6.758, 0.25, 13.599], [7.856, 3.315, 11.577], [8.192, 3.64, 8.981], [0.783, 10.255, 6.315], [3.46, 0.611, 9.347], [5.888, 6.121, 8.882], [6.43, 4.81, 14.69], [10.328, 5.417, 8.26], [1.398, 2.364, 6.809], [1.23, 7.497, 6.234], [2.616, 7.442, 14.107], [7.123, 7.133, 11.099], [1.045, 3.868, 6.385], [2.815, 2.58, 10.682], [9.166, 0.664, 9.18], [3.33, 0.616, 7.74], [4.938, 7.411, 9.278], [5.403, 9.958, 13.872], [4.761, 0.127, 7.2], [10.136, 0.624, 15.968], [2.496, 6.046, 14.88], [5.347, 4.935, 7.86], [2.841, 10.447, 11.872], [4.253, 4.158, 8.769], [8.764, 8.291, 14.849], [7.31, 9.97, 7.416], [1.458, 6.71, 10.174], [8.665, 6.922, 10.998], [4.71, 5.647, 6.544], [8.841, 3.856, 10.449], [0.608, 2.029, 8.19], [0.932, 1.259, 5.68], [1.001, 0.646, 10.357], [3.703, 7.352, 8.222], [6.02, 4.046, 13.295], [5.804, 9.42, 7.484], [5.326, 3.227, 10.934], [2.475, 5.529, 16.394], [8.168, 1.87, 7.035], [10.443, 1.58, 9.578], [9.794, 10.191, 6.911], [7.62, 9.554, 12.8], [6.415, 1.489, 12.616], [3.283, 4.987, 11.114], [0.265, 6.257, 5.791], [1.03, 7.616, 7.864], [5.348, 8.243, 6.416], [2.071, 10.156, 7.333], [5.714, 8.797, 8.988], [7.937, 3.423, 7.408], [10.139, 2.88, 10.478], [8.584, 0.428, 7.658], [2.627, 0.95, 10.69], [3.924, 3.712, 10.325], [2.787, 6.5, 11.091], [6.418, 3.913, 7.231], [10.377, 4.962, 6.698], [2.784, 7.264, 5.806], [4.146, 7.372, 10.715], [2.288, 7.133, 12.502], [9.221, 5.371, 10.851], [10.202, 9.918, 13.192], [0.256, 6.779, 9.029], [6.386, 3.017, 12.13], [9.435, 7.645, 12.284], [2.973, 2.084, 7.11], [9.531, 7.581, 9.708], [0.846, 8.879, 5.464], [1.481, 6.268, 17.466], [8.918, 4.305, 6.453], [9.013, 8.851, 13.338], [3.363, 0.815, 23.246], [9.983, 7.813, 21.782], [5.849, 2.564, 21.482], [8.305, 6.086, 19.141], [5.847, 6.063, 21.49], [1.864, 7.742, 19.475], [7.178, 0.906, 19.394], [5.351, 4.205, 15.757], [6.626, 6.228, 17.471], [4.103, 9.064, 17.296], [0.598, 9.562, 21.49], [9.297, 6.528, 17.411], [0.596, 6.064, 21.496], [0.317, 7.851, 18.06], [1.835, 4.095, 16.264], [2.07, 2.564, 22.874], [5.727, 1.016, 17.869], [8.612, 4.312, 23.251], [8.572, 2.569, 21.287], [7.172, 4.386, 19.228], [9.675, 0.787, 19.607], [3.325, 2.57, 21.29], [6.789, 9.614, 17.531], [9.983, 4.313, 21.779], [2.917, 2.334, 19.219], [4.565, 4.634, 19.608], [3.916, 9.839, 15.264], [8.353, 2.684, 19.165], [5.848, 9.562, 21.487], [9.426, 9.411, 17.735], [9.673, 4.438, 19.575], [3.324, 9.561, 21.294], [3.361, 4.313, 23.249], [8.57, 6.062, 21.294], [2.069, 6.062, 22.879], [2.954, 9.455, 19.117], [6.496, 6.412, 14.484], [8.177, 9.654, 19.276], [2.069, 9.562, 22.878], [0.366, 0.741, 17.883], [8.612, 0.816, 23.241], [8.61, 7.813, 23.252], [7.318, 9.562, 22.875], [9.694, 7.75, 19.703], [9.986, 0.814, 21.774], [6.17, 4.312, 23.3], [3.32, 6.062, 21.292], [7.32, 2.564, 22.871], [3.36, 7.812, 23.247], [4.736, 0.814, 21.776], [6.173, 0.815, 23.3], [0.92, 4.312, 23.306], [2.938, 5.93, 19.267], [7.318, 6.062, 22.877], [9.699, 2.602, 17.691], [5.648, 4.345, 17.822], [0.923, 0.814, 23.3], [0.92, 7.815, 23.31], [6.17, 7.814, 23.303], [1.821, 2.048, 17.57], [4.425, 0.627, 19.455], [1.862, 0.619, 19.586], [4.732, 4.313, 21.775], [8.572, 9.559, 21.292], [4.41, 2.685, 17.892], [1.484, 9.487, 17.62], [0.598, 2.565, 21.487], [4.733, 7.811, 21.776], [2.575, 0.668, 14.896], [5.696, 7.919, 18.008], [7.141, 7.867, 19.437], [1.979, 4.186, 19.3], [4.95, 0.83, 16.081], [7.604, 0.676, 14.884], [8.668, 2.477, 15.686], [3.398, 2.535, 15.757], [6.975, 2.6, 17.492], [1.687, 8.583, 14.693], [5.853, 7.834, 12.84], [1.045, 9.108, 11.646], [8.16, 6.499, 15.712], [7.959, 4.521, 15.211], [8.522, 9.872, 16.042], [0.607, 3.977, 17.903], [0.86, 10.354, 14.696], [4.438, 7.766, 19.565], [3.852, 5.726, 17.338], [4.108, 7.952, 14.283]]}, "run_times": ["melt and quench of 2 cells with the learned potential PET-MAD, 64 runs (160 atoms): 2,110 to 10,808 s each on 4 vCPUs (AMD EPYC, Intel Xeon).", "r²SCAN relaxation, 128 runs (160 atoms): 82 to 822 s each on 16 vCPUs (AMD EPYC, Intel Xeon).", "HSE06 single point, 4 runs (160 atoms): 378 to 899 s each on 16 vCPUs (AMD EPYC, Intel Xeon)."]}